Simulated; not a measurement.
{"formula": "Mg8In2Ga3", "space_group": "Cmmm", "property": "electric field gradients and quadrupole couplings", "method": {"name": "r²SCAN", "program": "dft", "known_error": "In our tests on 74 crystals, 83 quadrupole couplings of various elements lay typically 10% from the measured ones, and within 25% four times in five, though small ones can be far off."}, "notes": ["The gradients are for atoms at rest. Vzz is the tensor's principal value of largest size. A coupling is the size of eQVzz/h, for the isotope's tabulated quadrupole moment Q (Stone, IAEA, INDC(NDS)-0833, 2021). A site's number counts its element's sites in the structure's order.", "Spin–orbit coupling is left out, which can move the gradients at and beside In. In our tests it moved some heavy elements' by next to nothing, and Bi's in Bi₂Se₃ by over half."], "caution": "Some of these results are doubtful; see the notes after them.", "structure": {"cell": {"a": 9.389, "b": 13.522, "c": 4.701}, "sites": [["Mg", "4i", 0, 0.1191, 0], ["Mg", "4i", 0, 0.3755, 0], ["Mg", "8q", 0.2458, 0.1212, 0.5], ["In", "4j", 0, 0.2488, 0.5], ["Ga", "2c", 0.5, 0, 0.5], ["Ga", "4g", 0.2487, 0, 0]], "relaxed_in": "r²SCAN", "starting_structure": "a calculated one from the Alexandria database"}, "values": {"sites": {"Mg1": {"Vzz_1e21_V_per_m2": -0.06, "asymmetry": 0.56, "isotope": "25Mg", "quadrupole_coupling_size_MHz": 0.282, "highest_NQR_line_MHz": 0.08}, "Mg2": {"Vzz_1e21_V_per_m2": 0.39, "asymmetry": 0.71, "isotope": "25Mg", "quadrupole_coupling_size_MHz": 1.87, "highest_NQR_line_MHz": 0.519}, "Mg3": {"Vzz_1e21_V_per_m2": -0.39, "asymmetry": 0.17, "isotope": "25Mg", "quadrupole_coupling_size_MHz": 1.9, "highest_NQR_line_MHz": 0.567}, "In": {"Vzz_1e21_V_per_m2": 2.37, "asymmetry": 0.06, "isotope": "115In", "quadrupole_coupling_size_MHz": 44.2, "highest_NQR_line_MHz": 7.36}, "Ga1": {"Vzz_1e21_V_per_m2": -0.36, "asymmetry": 0.58, "Vzz_axis": "along c", "isotope": "69Ga", "quadrupole_coupling_size_MHz": 1.5, "highest_NQR_line_MHz": 0.789}, "Ga2": {"Vzz_1e21_V_per_m2": -2.95, "asymmetry": 0.0, "Vzz_axis": "along b", "isotope": "69Ga", "quadrupole_coupling_size_MHz": 12.2, "highest_NQR_line_MHz": 6.1}}}, "ground_state": {"method": "r²SCAN", "program": "dft", "energy_above_hull_meV_per_atom": 81, "magnetic_order": "none"}, "notes_on_the_results": {"notes": ["At Ga1, a coarser mesh of k-points changes the gradient by 17%.", "By Löwdin's projections, Ga1's p orbital along the axis of Vzz holds 0.87 electrons, and the two across it 0.87 each on average; Ga2's p orbital along the axis of Vzz holds 1.30 electrons, and the two across it 1.12 each on average. These counts move charge from anions to cations, so they compare only between sites with like neighbours, and to about 0.03 electron. In our tests an imbalance of under 0.2 electron followed the gradient poorly.", "At Mg1, Mg2, Mg3 and In, a coarser mesh of k-points may change the gradient by up to a quarter, or by 0.04 × 10²¹ V/m² where it is small."]}, "run_times": {"this_property": ["r²SCAN single point with electric field gradients, 2 runs (13 atoms): 8 s (288 k-points) and 14 s (600 k-points) on 16 vCPUs (AMD EPYC).", "r²SCAN single point (13 atoms, 288 k-points): 12 s on 16 vCPUs (AMD EPYC).", "Together these used 9.1 vCPU-minutes."]}}